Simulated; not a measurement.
{"material": "amorphous Ti₀.₆Er₀.₄O₁.₈ on GaN", "family": "amorphous insulators on GaN and silicon carbide", "design": {"channel": "GaN", "host": "Ti", "guest": "Er", "share": 0.4, "nitrogen": 0}, "what": "one periodic stack of amorphous Ti₀.₆Er₀.₄O₁.₈ and GaN(0001), with two interfaces", "formula": "Er16Ga120Ti24H18N120O81", "method": "Quenched from the melt with the learned potential PET-MAD, and partly relaxed in r²SCAN (our DFT code) with the channel's inner planes held. The barriers use this stack's line-up, HSE06 edges for the channel, and dielectric-dependent PBE0 edges for the vibrating glass. The channel is two mirrored halves, whose backs are capped with hydrogen and face each other across a gap.", "check_against_measurements": {"summary": "Barriers for holes were compared with 18 photoemission values from three groups, mostly of simple oxides on GaN. A change of insulator within one group's values was 0.63 eV off, against 1.03 eV for predicting no change, but among the metal oxides alone it was hardly better than predicting no change. Barriers for electrons failed the same check (1.6 eV off, no better than no change), and oxynitrides, the interface's own dipole and the other properties are unchecked.", "properties": {"barrier for holes": {"bar": "missed, with an error in a change of 0.63 eV, where 0.5 was allowed and predicting no change gives 1.03", "least_change_taken_as_resolved": "0.65 eV"}}, "failed": {"barrier for electrons": "an error in a change of 1.63 eV, against a bar of 0.50 and 1.60 for predicting no change"}}, "caveats": ["The learned potential treated Er as Y. DFT has Er with its 4f shell in the core, so the edges leave out any 4f levels.", "The hybrid's gaps of these glasses can miss those of real films by about 2 eV either way. Silica's is 9.9 eV against a measured 8.9 (Afanas'ev and Stesmans, 2000), and MgO's barriers on GaN are 2.3 eV for holes and 0.1 for electrons, against a measured 1.2 and 2.8 (Supardan and colleagues, 2019)."], "caution": "Some of these results are doubtful; see the notes after them.", "against_photoemission": "This very pair wasn't compared. In the check's TiO₂ on GaN, the insulator's conduction edge over the channel's valence edge is 0.53 eV above one group's measured value, and the barrier for holes is 0.34 eV above one group's measured value. This design may miss by another amount.", "quench_ps": 13.8, "barriers_ev": {"electrons": 0.756, "holes": 1.209}, "r2scan_gap_at_one_k_point_ev": 2.402, "largest_force_left_ev_angstrom": 0.065, "structure_from_learned_potential": {"lattice_angstrom": [[9.567, 5.524, 0.0], [-9.567, 5.524, 0.0], [0.0, 0.0, 45.663]], "sites_fractional": [["Ga", 0.9945, 0.4979, 0.6145], ["Ga", 0.1598, 0.8301, 0.6165], ["Ga", 0.9989, 0.9947, 0.6148], ["Ga", 0.1687, 0.3369, 0.6179], ["Ga", 0.3305, 0.6652, 0.6144], ["Ga", 0.3325, 0.1628, 0.6148], ["Ga", 0.4997, 0.4994, 0.6139], ["Ga", 0.6628, 0.8304, 0.6139], ["Ga", 0.4964, 0.9977, 0.6135], ["Ga", 0.664, 0.3301, 0.6136], ["Ga", 0.8269, 0.6646, 0.6147], ["Ga", 0.8293, 0.1648, 0.6119], ["N", 0.1632, 0.6652, 0.6015], ["N", 0.3272, 0.9932, 0.6005], ["N", 0.1649, 0.168, 0.6024], ["N", 0.3318, 0.4992, 0.601], ["N", 0.497, 0.831, 0.6001], ["N", 0.498, 0.3318, 0.6001], ["N", 0.6635, 0.6662, 0.5996], ["N", 0.8317, 0.9966, 0.6004], ["N", 0.6619, 0.1641, 0.5989], ["N", 0.8285, 0.4987, 0.6004], ["N", 0.9959, 0.8281, 0.6001], ["N", 0.0012, 0.3331, 0.6014], ["Ga", 0.1664, 0.6673, 0.5583], ["Ga", 0.332, 0.9988, 0.5579], ["Ga", 0.1665, 0.1675, 0.5587], ["Ga", 0.3329, 0.4996, 0.558], ["Ga", 0.4998, 0.8331, 0.5575], ["Ga", 0.4998, 0.3331, 0.5576], ["Ga", 0.6666, 0.6667, 0.5573], ["Ga", 0.8333, 0.9989, 0.5576], ["Ga", 0.6656, 0.1664, 0.5569], ["Ga", 0.8327, 0.5002, 0.5577], ["Ga", 0.9998, 0.8326, 0.5578], ["Ga", 0.0013, 0.3339, 0.5581], ["N", 0.0, 0.5, 0.5436], ["N", 0.1667, 0.8333, 0.5436], ["N", 0.0, 0.0, 0.5436], ["N", 0.1667, 0.3333, 0.5436], ["N", 0.3333, 0.6667, 0.5436], ["N", 0.3333, 0.1667, 0.5436], ["N", 0.5, 0.5, 0.5436], ["N", 0.6667, 0.8333, 0.5436], ["N", 0.5, 0.0, 0.5436], ["N", 0.6667, 0.3333, 0.5436], ["N", 0.8333, 0.6667, 0.5436], ["N", 0.8333, 0.1667, 0.5436], ["Ga", 0.0, 0.5, 0.5007], ["Ga", 0.1667, 0.8333, 0.5007], ["Ga", 0.0, 0.0, 0.5007], ["Ga", 0.1667, 0.3333, 0.5007], ["Ga", 0.3333, 0.6667, 0.5007], ["Ga", 0.3333, 0.1667, 0.5007], ["Ga", 0.5, 0.5, 0.5007], ["Ga", 0.6667, 0.8333, 0.5007], ["Ga", 0.5, 0.0, 0.5007], ["Ga", 0.6667, 0.3333, 0.5007], ["Ga", 0.8333, 0.6667, 0.5007], ["Ga", 0.8333, 0.1667, 0.5007], ["N", 0.1667, 0.6667, 0.4867], ["N", 0.3333, 1.0, 0.4867], ["N", 0.1667, 0.1667, 0.4867], ["N", 0.3333, 0.5, 0.4867], ["N", 0.5, 0.8333, 0.4867], ["N", 0.5, 0.3333, 0.4867], ["N", 0.6667, 0.6667, 0.4867], ["N", 0.8333, 1.0, 0.4867], ["N", 0.6667, 0.1667, 0.4867], ["N", 0.8333, 0.5, 0.4867], ["N", 0.0, 0.8333, 0.4867], ["N", 1.0, 0.3333, 0.4867], ["Ga", 0.1667, 0.6667, 0.4438], ["Ga", 0.3333, 1.0, 0.4438], ["Ga", 0.1667, 0.1667, 0.4438], ["Ga", 0.3333, 0.5, 0.4438], ["Ga", 0.5, 0.8333, 0.4438], ["Ga", 0.5, 0.3333, 0.4438], ["Ga", 0.6667, 0.6667, 0.4438], ["Ga", 0.8333, 1.0, 0.4438], ["Ga", 0.6667, 0.1667, 0.4438], ["Ga", 0.8333, 0.5, 0.4438], ["Ga", 0.0, 0.8333, 0.4438], ["Ga", 1.0, 0.3333, 0.4438], ["N", 0.0, 0.5, 0.4298], ["N", 0.1667, 0.8333, 0.4298], ["N", 0.0, 0.0, 0.4298], ["N", 0.1667, 0.3333, 0.4298], ["N", 0.3333, 0.6667, 0.4298], ["N", 0.3333, 0.1667, 0.4298], ["N", 0.5, 0.5, 0.4298], ["N", 0.6667, 0.8333, 0.4298], ["N", 0.5, 0.0, 0.4298], ["N", 0.6667, 0.3333, 0.4298], ["N", 0.8333, 0.6667, 0.4298], ["N", 0.8333, 0.1667, 0.4298], ["Ga", 0.0, 0.5, 0.3869], ["Ga", 0.1667, 0.8333, 0.3869], ["Ga", 0.0, 0.0, 0.3869], ["Ga", 0.1667, 0.3333, 0.3869], ["Ga", 0.3333, 0.6667, 0.3869], ["Ga", 0.3333, 0.1667, 0.3869], ["Ga", 0.5, 0.5, 0.3869], ["Ga", 0.6667, 0.8333, 0.3869], ["Ga", 0.5, 0.0, 0.3869], ["Ga", 0.6667, 0.3333, 0.3869], ["Ga", 0.8333, 0.6667, 0.3869], ["Ga", 0.8333, 0.1667, 0.3869], ["N", 0.1667, 0.6667, 0.3729], ["N", 0.3333, 1.0, 0.3729], ["N", 0.1667, 0.1667, 0.3729], ["N", 0.3333, 0.5, 0.3729], ["N", 0.5, 0.8333, 0.3729], ["N", 0.5, 0.3333, 0.3729], ["N", 0.6667, 0.6667, 0.3729], ["N", 0.8333, 1.0, 0.3729], ["N", 0.6667, 0.1667, 0.3729], ["N", 0.8333, 0.5, 0.3729], ["N", 0.0, 0.8333, 0.3729], ["N", 1.0, 0.3333, 0.3729], ["H", 0.3333, 1.0, 0.3506], ["H", 0.1667, 0.1667, 0.3506], ["H", 0.3333, 0.5, 0.3506], ["H", 0.5, 0.8333, 0.3506], ["H", 0.6667, 0.6667, 0.3506], ["H", 0.6667, 0.1667, 0.3506], ["H", 0.8333, 0.5, 0.3506], ["H", 0.0, 0.8333, 0.3506], ["H", 1.0, 0.3333, 0.3506], ["Ga", 0.0038, 0.5008, 0.0004], ["Ga", 0.1698, 0.8361, 0.9983], ["Ga", 0.0043, 0.0042, 0.0005], ["Ga", 0.1693, 0.3352, 0.0003], ["Ga", 0.3357, 0.6718, 0.0007], ["Ga", 0.3374, 0.1702, 0.0006], ["Ga", 0.5023, 0.4995, 0.9994], ["Ga", 0.6681, 0.8336, 0.9999], ["Ga", 0.504, 0.0022, 0.0001], ["Ga", 0.6684, 0.3358, 0.999], ["Ga", 0.8394, 0.6739, 0.0005], ["Ga", 0.8395, 0.1726, 0.9999], ["N", 0.1676, 0.6702, 0.0136], ["N", 0.3356, 0.0013, 0.0133], ["N", 0.17, 0.1696, 0.0145], ["N", 0.3344, 0.5033, 0.0137], ["N", 0.5038, 0.8369, 0.0146], ["N", 0.5032, 0.3344, 0.0143], ["N", 0.6705, 0.6684, 0.014], ["N", 0.8358, 0.0021, 0.0136], ["N", 0.6699, 0.1692, 0.0133], ["N", 0.8365, 0.5034, 0.0133], ["N", 0.0071, 0.8391, 0.0141], ["N", 0.0044, 0.3366, 0.0149], ["Ga", 0.1666, 0.6673, 0.0566], ["Ga", 0.3333, 0.9999, 0.0564], ["Ga", 0.1671, 0.1671, 0.057], ["Ga", 0.3335, 0.5003, 0.0565], ["Ga", 0.5007, 0.834, 0.057], ["Ga", 0.5007, 0.3336, 0.0567], ["Ga", 0.6671, 0.6668, 0.0566], ["Ga", 0.8335, 0.0001, 0.0565], ["Ga", 0.6672, 0.1672, 0.0564], ["Ga", 0.8334, 0.5002, 0.0564], ["Ga", 0.0014, 0.8342, 0.0568], ["Ga", 0.0007, 0.3337, 0.0571], ["N", 0.0, 0.5, 0.0709], ["N", 0.1667, 0.8333, 0.0709], ["N", 0.0, 0.0, 0.0709], ["N", 0.1667, 0.3333, 0.0709], ["N", 0.3333, 0.6667, 0.0709], ["N", 0.3333, 0.1667, 0.0709], ["N", 0.5, 0.5, 0.0709], ["N", 0.6667, 0.8333, 0.0709], ["N", 0.5, 0.0, 0.0709], ["N", 0.6667, 0.3333, 0.0709], ["N", 0.8333, 0.6667, 0.0709], ["N", 0.8333, 0.1667, 0.0709], ["Ga", 0.0, 0.5, 0.1138], ["Ga", 0.1667, 0.8333, 0.1138], ["Ga", 0.0, 0.0, 0.1138], ["Ga", 0.1667, 0.3333, 0.1138], ["Ga", 0.3333, 0.6667, 0.1138], ["Ga", 0.3333, 0.1667, 0.1138], ["Ga", 0.5, 0.5, 0.1138], ["Ga", 0.6667, 0.8333, 0.1138], ["Ga", 0.5, 0.0, 0.1138], ["Ga", 0.6667, 0.3333, 0.1138], ["Ga", 0.8333, 0.6667, 0.1138], ["Ga", 0.8333, 0.1667, 0.1138], ["N", 0.1667, 0.6667, 0.1278], ["N", 0.3333, 1.0, 0.1278], ["N", 0.1667, 0.1667, 0.1278], ["N", 0.3333, 0.5, 0.1278], ["N", 0.5, 0.8333, 0.1278], ["N", 0.5, 0.3333, 0.1278], ["N", 0.6667, 0.6667, 0.1278], ["N", 0.8333, 1.0, 0.1278], ["N", 0.6667, 0.1667, 0.1278], ["N", 0.8333, 0.5, 0.1278], ["N", 0.0, 0.8333, 0.1278], ["N", 1.0, 0.3333, 0.1278], ["Ga", 0.1667, 0.6667, 0.1706], ["Ga", 0.3333, 1.0, 0.1706], ["Ga", 0.1667, 0.1667, 0.1706], ["Ga", 0.3333, 0.5, 0.1706], ["Ga", 0.5, 0.8333, 0.1706], ["Ga", 0.5, 0.3333, 0.1706], ["Ga", 0.6667, 0.6667, 0.1706], ["Ga", 0.8333, 1.0, 0.1706], ["Ga", 0.6667, 0.1667, 0.1706], ["Ga", 0.8333, 0.5, 0.1706], ["Ga", 0.0, 0.8333, 0.1706], ["Ga", 1.0, 0.3333, 0.1706], ["N", 0.0, 0.5, 0.1846], ["N", 0.1667, 0.8333, 0.1846], ["N", 0.0, 0.0, 0.1846], ["N", 0.1667, 0.3333, 0.1846], ["N", 0.3333, 0.6667, 0.1846], ["N", 0.3333, 0.1667, 0.1846], ["N", 0.5, 0.5, 0.1846], ["N", 0.6667, 0.8333, 0.1846], ["N", 0.5, 0.0, 0.1846], ["N", 0.6667, 0.3333, 0.1846], ["N", 0.8333, 0.6667, 0.1846], ["N", 0.8333, 0.1667, 0.1846], ["Ga", 0.0, 0.5, 0.2275], ["Ga", 0.1667, 0.8333, 0.2275], ["Ga", 0.0, 0.0, 0.2275], ["Ga", 0.1667, 0.3333, 0.2275], ["Ga", 0.3333, 0.6667, 0.2275], ["Ga", 0.3333, 0.1667, 0.2275], ["Ga", 0.5, 0.5, 0.2275], ["Ga", 0.6667, 0.8333, 0.2275], ["Ga", 0.5, 0.0, 0.2275], ["Ga", 0.6667, 0.3333, 0.2275], ["Ga", 0.8333, 0.6667, 0.2275], ["Ga", 0.8333, 0.1667, 0.2275], ["N", 0.1667, 0.6667, 0.2415], ["N", 0.3333, 1.0, 0.2415], ["N", 0.1667, 0.1667, 0.2415], ["N", 0.3333, 0.5, 0.2415], ["N", 0.5, 0.8333, 0.2415], ["N", 0.5, 0.3333, 0.2415], ["N", 0.6667, 0.6667, 0.2415], ["N", 0.8333, 1.0, 0.2415], ["N", 0.6667, 0.1667, 0.2415], ["N", 0.8333, 0.5, 0.2415], ["N", 0.0, 0.8333, 0.2415], ["N", 1.0, 0.3333, 0.2415], ["H", 0.3333, 1.0, 0.2639], ["H", 0.1667, 0.1667, 0.2639], ["H", 0.3333, 0.5, 0.2639], ["H", 0.5, 0.8333, 0.2639], ["H", 0.6667, 0.6667, 0.2639], ["H", 0.6667, 0.1667, 0.2639], ["H", 0.8333, 0.5, 0.2639], ["H", 0.0, 0.8333, 0.2639], ["H", 1.0, 0.3333, 0.2639], ["Ti", 0.9782, 0.8099, 0.6807], ["O", 0.291, 0.2049, 0.8572], ["O", 0.1823, 0.8395, 0.9557], ["O", 0.7225, 0.7413, 0.855], ["Ti", 0.4855, 0.8208, 0.6775], ["O", 0.2801, 0.2985, 0.9075], ["O", 0.1361, 0.282, 0.8106], ["O", 0.8661, 0.1876, 0.9601], ["O", 0.6773, 0.3421, 0.9588], ["O", 0.6382, 0.0346, 0.8182], ["O", 0.5241, 0.4515, 0.8429], ["Er", 0.3, 0.9938, 0.6884], ["O", 0.9904, 0.1974, 0.9093], ["O", 0.6655, 0.1897, 0.8686], ["Ti", 0.1885, 0.3863, 0.7752], ["O", 0.1676, 0.4779, 0.9093], ["Er", 0.1199, 0.2653, 0.8671], ["O", 0.834, 0.291, 0.7003], ["Ti", 0.6642, 0.1614, 0.6754], ["O", 0.8381, 0.5576, 0.8579], ["O", 0.8005, 0.1461, 0.6514], ["O", 0.3555, 0.1559, 0.6536], ["O", 0.1699, 0.6452, 0.8598], ["Er", 0.5396, 0.61, 0.7485], ["O", 0.3759, 0.4183, 0.7751], ["Er", 0.4962, 0.6551, 0.9359], ["O", 0.354, 0.9969, 0.7407], ["O", 0.8668, 0.4449, 0.746], ["O", 0.6705, 0.1299, 0.7549], ["O", 0.49, 0.0009, 0.9587], ["Ti", 0.6536, 0.6561, 0.6793], ["O", 0.5213, 0.5051, 0.6541], ["Er", 0.894, 0.6191, 0.773], ["O", 0.4308, 0.8968, 0.7861], ["Ti", 0.5463, 0.6395, 0.8446], ["Ti", 0.2819, 0.5963, 0.881], ["O", 0.1497, 0.3093, 0.9593], ["O", 0.5701, 0.8414, 0.7496], ["O", 0.8102, 0.9868, 0.7848], ["Ti", 0.1664, 0.2086, 0.7211], ["O", 0.1345, 0.8331, 0.6572], ["O", 0.7574, 0.7036, 0.7576], ["O", 0.5366, 0.1511, 0.7025], ["Er", 0.5937, 0.1841, 0.9237], ["O", 0.3025, 0.0596, 0.7967], ["O", 0.1982, 0.3804, 0.6589], ["Ti", 0.476, 0.0502, 0.8105], ["O", 0.9857, 0.3715, 0.8587], ["O", 0.8644, 0.8439, 0.9092], ["O", 0.9838, 0.2883, 0.7649], ["Ti", 0.6198, 0.8912, 0.7889], ["O", 0.1478, 0.0137, 0.9143], ["Er", 0.8521, 0.5122, 0.9352], ["O", 0.3495, 0.7105, 0.9608], ["O", 0.0267, 0.8702, 0.8564], ["Ti", 0.0082, 0.8439, 0.9333], ["O", 0.2313, 0.5562, 0.7821], ["Ti", 0.5219, 0.9803, 0.7333], ["Ti", 0.841, 0.2769, 0.7415], ["Er", 0.2409, 0.9991, 0.8728], ["O", 0.9848, 0.7065, 0.9067], ["O", 0.6643, 0.8318, 0.9596], ["O", 0.3066, 0.1955, 0.7062], ["O", 0.8058, 0.8138, 0.7007], ["Ti", 0.0207, 0.3439, 0.936], ["O", 0.8335, 0.3784, 0.8182], ["Ti", 0.9801, 0.5274, 0.8433], ["O", 0.502, 0.9869, 0.6544], ["O", 0.0876, 0.9304, 0.7095], ["O", 0.9682, 0.4951, 0.6539], ["O", 0.6936, 0.0446, 0.9065], ["Er", 0.9022, 0.9156, 0.7468], ["O", 0.4725, 0.6577, 0.6988], ["Er", 0.3538, 0.2781, 0.8113], ["O", 0.3271, 0.1765, 0.9599], ["Ti", 0.8804, 0.7494, 0.8746], ["O", 0.5547, 0.3403, 0.8994], ["O", 0.0491, 0.8465, 0.7673], ["O", 0.9833, 0.9664, 0.6545], ["O", 0.0514, 0.6344, 0.8102], ["O", 0.6081, 0.5273, 0.7086], ["Er", 0.5318, 0.942, 0.873], ["O", 0.8847, 0.1145, 0.8551], ["Er", 0.8435, 0.0113, 0.6785], ["O", 0.338, 0.6753, 0.6555], ["Er", 0.827, 0.0019, 0.934], ["O", 0.2401, 0.398, 0.7237], ["O", 0.0154, 0.0063, 0.9591], ["Ti", 0.2164, 0.0003, 0.7616], ["O", 0.854, 0.3371, 0.9132], ["Ti", 0.6899, 0.4138, 0.8287], ["O", 0.5015, 0.577, 0.8905], ["O", 0.6578, 0.3023, 0.6544], ["Er", 0.5004, 0.3281, 0.6823], ["Er", 0.8821, 0.19, 0.8106], ["O", 0.3938, 0.7601, 0.9066], ["O", 0.3844, 0.8483, 0.705], ["Ti", 0.8281, 0.2119, 0.8807], ["Ti", 0.4402, 0.3854, 0.8832], ["O", 0.8845, 0.7012, 0.9605], ["O", 0.2954, 0.4714, 0.8559], ["O", 0.1371, 0.545, 0.701], ["O", 0.4936, 0.5009, 0.9605], ["O", 0.3964, 0.9914, 0.9048], ["Ti", 0.9574, 0.4967, 0.6919], ["O", 0.542, 0.2423, 0.8147], ["O", 0.5549, 0.7145, 0.804], ["O", 0.0071, 0.485, 0.9595], ["O", 0.3741, 0.9492, 0.8419], ["O", 0.6451, 0.8171, 0.6555], ["Ti", 0.2692, 0.5157, 0.6865], ["Ti", 0.1969, 0.1775, 0.9383], ["O", 0.6462, 0.9919, 0.7001], ["O", 0.155, 0.1328, 0.758], ["O", 0.8048, 0.6729, 0.6551], ["O", 0.9413, 0.6461, 0.701], ["Ti", 0.3464, 0.8551, 0.9386], ["Er", 0.2821, 0.7143, 0.8149], ["O", 0.7108, 0.5243, 0.8008], ["O", 0.975, 0.1131, 0.7156], ["O", 0.4464, 0.7368, 0.8514]]}, "structure_after_r2scan": {"lattice_angstrom": [[9.567, 5.524, 0.0], [-9.567, 5.524, 0.0], [0.0, 0.0, 45.663]], "sites_fractional": [["Ga", 0.9958, 0.4982, 0.6137], ["Ga", 0.161, 0.8307, 0.6165], ["Ga", 0.9992, 0.9947, 0.6151], ["Ga", 0.1693, 0.3369, 0.6174], ["Ga", 0.3317, 0.6655, 0.6142], ["Ga", 0.3333, 0.163, 0.6155], ["Ga", 0.5, 0.4989, 0.6146], ["Ga", 0.6635, 0.8304, 0.6142], ["Ga", 0.4978, 0.9981, 0.6136], ["Ga", 0.6647, 0.3304, 0.614], ["Ga", 0.8275, 0.6647, 0.615], ["Ga", 0.8307, 0.1652, 0.6126], ["N", 0.1647, 0.6661, 0.6014], ["N", 0.3286, 0.9941, 0.6008], ["N", 0.1658, 0.1675, 0.6026], ["N", 0.3332, 0.4996, 0.601], ["N", 0.4983, 0.8315, 0.6001], ["N", 0.4986, 0.3317, 0.6005], ["N", 0.6637, 0.6658, 0.6], ["N", 0.8322, 0.997, 0.6007], ["N", 0.6637, 0.1649, 0.5994], ["N", 0.8288, 0.4989, 0.6005], ["N", 0.9966, 0.8283, 0.6004], ["N", 0.0015, 0.3327, 0.6012], ["Ga", 0.1667, 0.6676, 0.5581], ["Ga", 0.3322, 0.9989, 0.558], ["Ga", 0.1667, 0.1673, 0.5588], ["Ga", 0.3333, 0.4997, 0.558], ["Ga", 0.5, 0.8332, 0.5575], ["Ga", 0.4998, 0.3331, 0.5579], ["Ga", 0.6664, 0.6665, 0.5576], ["Ga", 0.8333, 0.9991, 0.5578], ["Ga", 0.666, 0.1666, 0.5571], ["Ga", 0.8323, 0.5002, 0.5577], ["Ga", 0.9997, 0.8325, 0.5579], ["Ga", 0.0012, 0.3335, 0.558], ["N", 0.0, 0.5, 0.5436], ["N", 0.1667, 0.8333, 0.5436], ["N", 0.0, 0.0, 0.5436], ["N", 0.1667, 0.3333, 0.5436], ["N", 0.3333, 0.6667, 0.5436], ["N", 0.3333, 0.1667, 0.5436], ["N", 0.5, 0.5, 0.5436], ["N", 0.6667, 0.8333, 0.5436], ["N", 0.5, 0.0, 0.5436], ["N", 0.6667, 0.3333, 0.5436], ["N", 0.8333, 0.6667, 0.5436], ["N", 0.8333, 0.1667, 0.5436], ["Ga", 0.0, 0.5, 0.5007], ["Ga", 0.1667, 0.8333, 0.5007], ["Ga", 0.0, 0.0, 0.5007], ["Ga", 0.1667, 0.3333, 0.5007], ["Ga", 0.3333, 0.6667, 0.5007], ["Ga", 0.3333, 0.1667, 0.5007], ["Ga", 0.5, 0.5, 0.5007], ["Ga", 0.6667, 0.8333, 0.5007], ["Ga", 0.5, 0.0, 0.5007], ["Ga", 0.6667, 0.3333, 0.5007], ["Ga", 0.8333, 0.6667, 0.5007], ["Ga", 0.8333, 0.1667, 0.5007], ["N", 0.1667, 0.6667, 0.4867], ["N", 0.3333, 1.0, 0.4867], ["N", 0.1667, 0.1667, 0.4867], ["N", 0.3333, 0.5, 0.4867], ["N", 0.5, 0.8333, 0.4867], ["N", 0.5, 0.3333, 0.4867], ["N", 0.6667, 0.6667, 0.4867], ["N", 0.8333, 1.0, 0.4867], ["N", 0.6667, 0.1667, 0.4867], ["N", 0.8333, 0.5, 0.4867], ["N", 0.0, 0.8333, 0.4867], ["N", 1.0, 0.3333, 0.4867], ["Ga", 0.1667, 0.6667, 0.4438], ["Ga", 0.3333, 1.0, 0.4438], ["Ga", 0.1667, 0.1667, 0.4438], ["Ga", 0.3333, 0.5, 0.4438], ["Ga", 0.5, 0.8333, 0.4438], ["Ga", 0.5, 0.3333, 0.4438], ["Ga", 0.6667, 0.6667, 0.4438], ["Ga", 0.8333, 1.0, 0.4438], ["Ga", 0.6667, 0.1667, 0.4438], ["Ga", 0.8333, 0.5, 0.4438], ["Ga", 0.0, 0.8333, 0.4438], ["Ga", 1.0, 0.3333, 0.4438], ["N", 0.0, 0.5, 0.4298], ["N", 0.1667, 0.8333, 0.4298], ["N", 0.0, 0.0, 0.4298], ["N", 0.1667, 0.3333, 0.4298], ["N", 0.3333, 0.6667, 0.4298], ["N", 0.3333, 0.1667, 0.4298], ["N", 0.5, 0.5, 0.4298], ["N", 0.6667, 0.8333, 0.4298], ["N", 0.5, 0.0, 0.4298], ["N", 0.6667, 0.3333, 0.4298], ["N", 0.8333, 0.6667, 0.4298], ["N", 0.8333, 0.1667, 0.4298], ["Ga", 0.0, 0.5, 0.3869], ["Ga", 0.1667, 0.8333, 0.3869], ["Ga", 0.0, 0.0, 0.3869], ["Ga", 0.1667, 0.3333, 0.3869], ["Ga", 0.3333, 0.6667, 0.3869], ["Ga", 0.3333, 0.1667, 0.3869], ["Ga", 0.5, 0.5, 0.3869], ["Ga", 0.6667, 0.8333, 0.3869], ["Ga", 0.5, 0.0, 0.3869], ["Ga", 0.6667, 0.3333, 0.3869], ["Ga", 0.8333, 0.6667, 0.3869], ["Ga", 0.8333, 0.1667, 0.3869], ["N", 0.1667, 0.6667, 0.3729], ["N", 0.3333, 1.0, 0.3729], ["N", 0.1667, 0.1667, 0.3729], ["N", 0.3333, 0.5, 0.3729], ["N", 0.5, 0.8333, 0.3729], ["N", 0.5, 0.3333, 0.3729], ["N", 0.6667, 0.6667, 0.3729], ["N", 0.8333, 1.0, 0.3729], ["N", 0.6667, 0.1667, 0.3729], ["N", 0.8333, 0.5, 0.3729], ["N", 0.0, 0.8333, 0.3729], ["N", 1.0, 0.3333, 0.3729], ["H", 0.3333, 1.0, 0.3506], ["H", 0.1667, 0.1667, 0.3506], ["H", 0.3333, 0.5, 0.3506], ["H", 0.5, 0.8333, 0.3506], ["H", 0.6667, 0.6667, 0.3506], ["H", 0.6667, 0.1667, 0.3506], ["H", 0.8333, 0.5, 0.3506], ["H", 0.0, 0.8333, 0.3506], ["H", 1.0, 0.3333, 0.3506], ["Ga", 0.0028, 0.4994, 0.0003], ["Ga", 0.1694, 0.8353, 0.9984], ["Ga", 0.0032, 0.0029, 0.0003], ["Ga", 0.1679, 0.3339, 0.0], ["Ga", 0.3355, 0.6714, 0.0004], ["Ga", 0.3362, 0.1696, 0.0004], ["Ga", 0.5008, 0.4999, 0.999], ["Ga", 0.6675, 0.833, 0.9997], ["Ga", 0.5034, 0.0021, 0.9998], ["Ga", 0.6671, 0.3348, 0.9984], ["Ga", 0.8386, 0.6723, 0.0004], ["Ga", 0.8381, 0.171, 0.9996], ["N", 0.167, 0.6692, 0.0134], ["N", 0.3352, 0.001, 0.0133], ["N", 0.1689, 0.1687, 0.0143], ["N", 0.3327, 0.5024, 0.0136], ["N", 0.5035, 0.8368, 0.0143], ["N", 0.5024, 0.3345, 0.0139], ["N", 0.67, 0.6679, 0.0138], ["N", 0.8353, 0.0013, 0.0135], ["N", 0.6693, 0.1689, 0.0131], ["N", 0.8355, 0.5019, 0.0131], ["N", 0.0065, 0.8382, 0.0139], ["N", 0.0032, 0.3351, 0.0147], ["Ga", 0.1666, 0.6672, 0.0565], ["Ga", 0.3333, 0.9999, 0.0564], ["Ga", 0.1669, 0.1671, 0.0569], ["Ga", 0.3331, 0.5002, 0.0564], ["Ga", 0.5008, 0.8341, 0.0568], ["Ga", 0.5007, 0.3338, 0.0565], ["Ga", 0.667, 0.6667, 0.0565], ["Ga", 0.8334, 0.0001, 0.0564], ["Ga", 0.667, 0.1671, 0.0563], ["Ga", 0.8333, 0.5, 0.0563], ["Ga", 0.0013, 0.8341, 0.0567], ["Ga", 0.0006, 0.3335, 0.057], ["N", 0.0, 0.5, 0.0709], ["N", 0.1667, 0.8333, 0.0709], ["N", 0.0, 0.0, 0.0709], ["N", 0.1667, 0.3333, 0.0709], ["N", 0.3333, 0.6667, 0.0709], ["N", 0.3333, 0.1667, 0.0709], ["N", 0.5, 0.5, 0.0709], ["N", 0.6667, 0.8333, 0.0709], ["N", 0.5, 0.0, 0.0709], ["N", 0.6667, 0.3333, 0.0709], ["N", 0.8333, 0.6667, 0.0709], ["N", 0.8333, 0.1667, 0.0709], ["Ga", 0.0, 0.5, 0.1138], ["Ga", 0.1667, 0.8333, 0.1138], ["Ga", 0.0, 0.0, 0.1138], ["Ga", 0.1667, 0.3333, 0.1138], ["Ga", 0.3333, 0.6667, 0.1138], ["Ga", 0.3333, 0.1667, 0.1138], ["Ga", 0.5, 0.5, 0.1138], ["Ga", 0.6667, 0.8333, 0.1138], ["Ga", 0.5, 0.0, 0.1138], ["Ga", 0.6667, 0.3333, 0.1138], ["Ga", 0.8333, 0.6667, 0.1138], ["Ga", 0.8333, 0.1667, 0.1138], ["N", 0.1667, 0.6667, 0.1278], ["N", 0.3333, 1.0, 0.1278], ["N", 0.1667, 0.1667, 0.1278], ["N", 0.3333, 0.5, 0.1278], ["N", 0.5, 0.8333, 0.1278], ["N", 0.5, 0.3333, 0.1278], ["N", 0.6667, 0.6667, 0.1278], ["N", 0.8333, 1.0, 0.1278], ["N", 0.6667, 0.1667, 0.1278], ["N", 0.8333, 0.5, 0.1278], ["N", 0.0, 0.8333, 0.1278], ["N", 1.0, 0.3333, 0.1278], ["Ga", 0.1667, 0.6667, 0.1706], ["Ga", 0.3333, 1.0, 0.1706], ["Ga", 0.1667, 0.1667, 0.1706], ["Ga", 0.3333, 0.5, 0.1706], ["Ga", 0.5, 0.8333, 0.1706], ["Ga", 0.5, 0.3333, 0.1706], ["Ga", 0.6667, 0.6667, 0.1706], ["Ga", 0.8333, 1.0, 0.1706], ["Ga", 0.6667, 0.1667, 0.1706], ["Ga", 0.8333, 0.5, 0.1706], ["Ga", 0.0, 0.8333, 0.1706], ["Ga", 1.0, 0.3333, 0.1706], ["N", 0.0, 0.5, 0.1846], ["N", 0.1667, 0.8333, 0.1846], ["N", 0.0, 0.0, 0.1846], ["N", 0.1667, 0.3333, 0.1846], ["N", 0.3333, 0.6667, 0.1846], ["N", 0.3333, 0.1667, 0.1846], ["N", 0.5, 0.5, 0.1846], ["N", 0.6667, 0.8333, 0.1846], ["N", 0.5, 0.0, 0.1846], ["N", 0.6667, 0.3333, 0.1846], ["N", 0.8333, 0.6667, 0.1846], ["N", 0.8333, 0.1667, 0.1846], ["Ga", 0.0, 0.5, 0.2275], ["Ga", 0.1667, 0.8333, 0.2275], ["Ga", 0.0, 0.0, 0.2275], ["Ga", 0.1667, 0.3333, 0.2275], ["Ga", 0.3333, 0.6667, 0.2275], ["Ga", 0.3333, 0.1667, 0.2275], ["Ga", 0.5, 0.5, 0.2275], ["Ga", 0.6667, 0.8333, 0.2275], ["Ga", 0.5, 0.0, 0.2275], ["Ga", 0.6667, 0.3333, 0.2275], ["Ga", 0.8333, 0.6667, 0.2275], ["Ga", 0.8333, 0.1667, 0.2275], ["N", 0.1667, 0.6667, 0.2415], ["N", 0.3333, 1.0, 0.2415], ["N", 0.1667, 0.1667, 0.2415], ["N", 0.3333, 0.5, 0.2415], ["N", 0.5, 0.8333, 0.2415], ["N", 0.5, 0.3333, 0.2415], ["N", 0.6667, 0.6667, 0.2415], ["N", 0.8333, 1.0, 0.2415], ["N", 0.6667, 0.1667, 0.2415], ["N", 0.8333, 0.5, 0.2415], ["N", 0.0, 0.8333, 0.2415], ["N", 1.0, 0.3333, 0.2415], ["H", 0.3333, 1.0, 0.2639], ["H", 0.1667, 0.1667, 0.2639], ["H", 0.3333, 0.5, 0.2639], ["H", 0.5, 0.8333, 0.2639], ["H", 0.6667, 0.6667, 0.2639], ["H", 0.6667, 0.1667, 0.2639], ["H", 0.8333, 0.5, 0.2639], ["H", 0.0, 0.8333, 0.2639], ["H", 1.0, 0.3333, 0.2639], ["Ti", 0.9807, 0.8088, 0.6806], ["O", 0.2822, 0.2003, 0.8565], ["O", 0.1819, 0.8381, 0.956], ["O", 0.7192, 0.7357, 0.8554], ["Ti", 0.4883, 0.821, 0.6775], ["O", 0.2697, 0.2898, 0.9068], ["O", 0.1319, 0.2783, 0.812], ["O", 0.8606, 0.1806, 0.9597], ["O", 0.6746, 0.3393, 0.9582], ["O", 0.6387, 0.0355, 0.8173], ["O", 0.5181, 0.4481, 0.8429], ["Er", 0.3006, 0.9949, 0.6887], ["O", 0.9842, 0.1921, 0.9086], ["O", 0.6568, 0.1776, 0.8698], ["Ti", 0.1859, 0.3863, 0.778], ["O", 0.1609, 0.4743, 0.9101], ["Er", 0.1147, 0.2613, 0.8666], ["O", 0.8356, 0.2985, 0.7016], ["Ti", 0.6658, 0.1613, 0.6753], ["O", 0.8336, 0.5519, 0.8585], ["O", 0.8059, 0.1482, 0.6524], ["O", 0.3561, 0.1568, 0.6544], ["O", 0.1658, 0.6423, 0.8599], ["Er", 0.5398, 0.6117, 0.7483], ["O", 0.371, 0.4172, 0.7757], ["Er", 0.4978, 0.6609, 0.9356], ["O", 0.3533, 0.9952, 0.7408], ["O", 0.8572, 0.4465, 0.7494], ["O", 0.6685, 0.1314, 0.7549], ["O", 0.4898, 0.0026, 0.9584], ["Ti", 0.6544, 0.6549, 0.68], ["O", 0.5191, 0.5018, 0.655], ["Er", 0.8908, 0.625, 0.7742], ["O", 0.424, 0.8925, 0.788], ["Ti", 0.544, 0.638, 0.844], ["Ti", 0.2753, 0.592, 0.8812], ["O", 0.1438, 0.3037, 0.9591], ["O", 0.5614, 0.8386, 0.7499], ["O", 0.8082, 0.9866, 0.7834], ["Ti", 0.1695, 0.2105, 0.7209], ["O", 0.1383, 0.836, 0.6573], ["O", 0.7559, 0.7066, 0.7577], ["O", 0.5362, 0.1503, 0.7025], ["Er", 0.5953, 0.1821, 0.923], ["O", 0.3022, 0.062, 0.7967], ["O", 0.1982, 0.3801, 0.658], ["Ti", 0.4743, 0.0485, 0.8114], ["O", 0.9851, 0.3708, 0.8604], ["O", 0.8629, 0.8426, 0.9092], ["O", 0.9837, 0.2919, 0.7654], ["Ti", 0.6167, 0.8885, 0.7888], ["O", 0.1446, 0.0072, 0.9143], ["Er", 0.851, 0.5068, 0.9355], ["O", 0.3518, 0.7118, 0.9605], ["O", 0.029, 0.868, 0.8576], ["Ti", 0.0029, 0.8388, 0.9332], ["O", 0.2303, 0.5556, 0.7865], ["Ti", 0.5208, 0.9824, 0.7329], ["Ti", 0.8381, 0.2836, 0.7428], ["Er", 0.2415, 0.003, 0.8733], ["O", 0.9751, 0.6979, 0.9069], ["O", 0.6653, 0.8322, 0.9593], ["O", 0.3093, 0.1918, 0.7072], ["O", 0.807, 0.8133, 0.7012], ["Ti", 0.0179, 0.34, 0.9355], ["O", 0.8275, 0.3702, 0.8197], ["Ti", 0.973, 0.5194, 0.8434], ["O", 0.5079, 0.9901, 0.6543], ["O", 0.0895, 0.9263, 0.7094], ["O", 0.9706, 0.4931, 0.653], ["O", 0.689, 0.0332, 0.9062], ["Er", 0.9048, 0.9166, 0.7465], ["O", 0.4779, 0.6628, 0.6994], ["Er", 0.3526, 0.2758, 0.8119], ["O", 0.3228, 0.1747, 0.96], ["Ti", 0.879, 0.746, 0.8749], ["O", 0.5425, 0.3264, 0.899], ["O", 0.0464, 0.8484, 0.7674], ["O", 0.9811, 0.9652, 0.6547], ["O", 0.044, 0.6343, 0.8108], ["O", 0.6044, 0.5253, 0.7093], ["Er", 0.522, 0.9349, 0.8743], ["O", 0.8847, 0.1156, 0.8537], ["Er", 0.8422, 0.0073, 0.679], ["O", 0.3436, 0.6769, 0.6552], ["Er", 0.8254, 0.9999, 0.9339], ["O", 0.2502, 0.4009, 0.7211], ["O", 0.0113, 0.0025, 0.9589], ["Ti", 0.2161, 0.0013, 0.7617], ["O", 0.8448, 0.3293, 0.9133], ["Ti", 0.6856, 0.4124, 0.8293], ["O", 0.5005, 0.5725, 0.8918], ["O", 0.6566, 0.3024, 0.6548], ["Er", 0.5008, 0.326, 0.6831], ["Er", 0.8759, 0.1822, 0.8097], ["O", 0.3899, 0.7568, 0.9064], ["O", 0.386, 0.853, 0.7042], ["Ti", 0.8234, 0.2043, 0.8806], ["Ti", 0.4341, 0.3828, 0.8837], ["O", 0.8817, 0.6945, 0.9604], ["O", 0.2916, 0.4661, 0.8575], ["O", 0.1419, 0.5455, 0.7005], ["O", 0.4884, 0.5059, 0.9603], ["O", 0.3946, 0.9891, 0.9048], ["Ti", 0.9626, 0.4968, 0.6907], ["O", 0.5374, 0.2416, 0.8156], ["O", 0.5602, 0.7142, 0.8039], ["O", 0.0018, 0.4795, 0.9595], ["O", 0.3709, 0.9485, 0.8429], ["O", 0.6488, 0.8187, 0.6557], ["Ti", 0.2731, 0.5141, 0.6857], ["Ti", 0.1913, 0.1713, 0.9382], ["O", 0.6487, 0.9931, 0.7003], ["O", 0.1531, 0.1314, 0.7578], ["O", 0.8047, 0.6716, 0.6554], ["O", 0.9431, 0.6432, 0.7006], ["Ti", 0.3453, 0.8559, 0.9387], ["Er", 0.2718, 0.7186, 0.8163], ["O", 0.7098, 0.5238, 0.8013], ["O", 0.9787, 0.1099, 0.7149], ["O", 0.4418, 0.733, 0.8512]]}, "definitions": "The barrier for holes is the channel's valence edge less the insulator's, and that for electrons is the insulator's conduction edge less the channel's. By our own rule, the glass's valence edge passes over one filled level for every 20 anions, which in oxides usually puts it 0.2 to 0.7 eV under the highest, and with nitrogen can put it further. Its conduction edge passes over up to as many empty levels that are spread over fewer than ten atoms.", "notes_on_the_results": {"known_limit": "Against 12 measured cases on GaN and SiC, ten of this method's conduction edges were within about 0.8 eV, as often high as low. MgO's was about 3 eV too low, and that of an oxide of Al and Ti 1.5 eV too high. So a change in the barrier for electrons between insulators was no better than predicting none. Where our DFT code holds a lanthanide's 4f shell in the core, it uses pslibrary's PAW files with an added f projector. That projector was set by agreement with VASP, so a repeat in VASP isn't wholly independent. "}, "run_times": ["r²SCAN and HSE06 on the channel's crystal in our DFT code (4 atoms): 11 s on 16 vCPUs (Intel Xeon).", "melt, quench and vibrations of the glass with PET-MAD, 6 runs (98 atoms): 1,805 to 2,262 s each on 4 vCPUs (AMD EPYC).", "r²SCAN relaxation of the glass in our DFT code, 6 runs (98 atoms): 134 to 390 s each on 16 vCPUs (AMD EPYC).", "levels of the glass in our DFT code, once with HSE06 and twice with dielectric-dependent PBE0, 6 runs (98 atoms): 237 to 1,114 s each on 16 vCPUs (AMD EPYC, Intel Xeon).", "melt and quench of the insulator on the channel with PET-MAD, 10 runs (289 atoms): 1,018 to 2,048 s each on 16 vCPUs (AMD EPYC).", "r²SCAN relaxation of the stack in our DFT code, 10 runs (379 atoms): 440 to 1,015 s each on 16 vCPUs (AMD EPYC, Intel Xeon)."]}